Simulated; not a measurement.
{"formula": "KCuF3", "space_group": "I4/mcm", "property": "the optical frequencies, with the atoms that move in each", "method": {"name": "lattice dynamics at Γ, starting from the crystal as relaxed in PBE0", "program": "our DFT code", "as_run": ["Our DFT code calculated the vibrations at Γ by perturbation theory in PBE0, for the relaxed crystal, in its magnetic order. The force constants come from a coarser k-mesh than usual, on which soft polar vibrations come out too soft."], "in_general": "The harmonic frequencies at the zone centre of the primitive cell are calculated in the ground state's own method and magnetic order, for a metal or an insulator. They leave out the longitudinal shift, anharmonicity and the rest of the zone, so they can't show that a crystal is stable. Against 15 or more crystals' measurements, r²SCAN's and HSE06's highest frequency was typically 2 or 3% off, more if soft. Our DFT code gives the force constants, or VASP the forces on displaced atoms, from which our own scripts take them. The scripts impose the crystal's symmetry and the acoustic sum rule, and find the modes."}, "notes": ["Our DFT code calculated the vibrations at Γ by perturbation theory in PBE0, for the relaxed crystal, in its magnetic order. The force constants come from a coarser k-mesh than usual, on which soft polar vibrations come out too soft."], "caution": "Some of these results are doubtful; see the notes after them.", "structure": {"cell": {"a": 5.936, "c": 7.837}, "sites": [["K", "4a", 0, 0, 0.25], ["Cu", "4d", 0, 0.5, 0], ["F", "4b", 0, 0.5, 0.25], ["F", "8h", 0.224, 0.724, 0]], "relaxed_in": "PBE0", "starting_structure": "a measured one from the Crystallography Open Database"}, "values": {"lowest_optical_vibration_at_Γ_in_cm⁻¹": null, "highest_vibration_at_Γ_without_the_longitudinal_shift_in_cm⁻¹": null}, "notes_on_the_results": {"notes": ["This tool's values are printed only as calculated, and are too unsure to count as results. It has a soft vibration that may be polar, which may need a finer k-mesh than is used for a cell of this size.", "Optical vibrations at Γ in cm⁻¹, each with the element that has the largest share of its kinetic energy: 22 (×2, 99% F), 56 (100% F), 110 (×2, 72% K), 113 (×2, 98% K), 114 (76% K), 126 (99% K), 142 (×2, 58% F), 177 (91% F), 181 (×2, 53% F), 206 (99% F), 232 (67% F), 237 (×2, 67% F), 251 (×2, 99% F), 276 (100% F), 289 (91% Cu), 377 (100% F), 469 (86% F), 489 (×2, 67% F), 544 (100% F). In a polar crystal these are the transverse frequencies.", "Each element's frequency in cm⁻¹, if one of its atoms moved in every primitive cell, all in step, with the other atoms held, as a root mean square over sites and directions: K 109, Cu 249 and F 280. The root mean square of all the frequencies at Γ, with the three acoustic ones as zero, is 248 cm⁻¹."]}, "run_times": {"this_calculation": ["Our DFT code, PBE0 DFPT Γ-point phonons with their ground state (20 atoms, 3×3×3 k-mesh, spin-polarised): 25 min on 32 vCPUs (AMD EPYC)."]}}